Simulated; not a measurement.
{"formula": "BaMo2O3(PO4)(P2O7)", "space_group": "Cc", "property": "refractive index and optical absorption", "method": {"name": "r²SCAN+U by independent particles, moved to HSE06's gap, without excitons, local fields, phonons or spin–orbit coupling", "program": "dft", "known_error": "We have no test on magnets, and in our tests on 54 other crystals with direct gaps over 1.2 eV, it missed the refractive index measured below the gap by 3% on average."}, "notes": ["Those differ slightly, which adds to the error of any difference between the runs, and can by itself fail a check.", "In a magnet one shift for all transitions is crude, and those within an ion's own shell, which colour many such crystals, are missing.", "The onsets share the error of HSE06's gap. In our one test on a magnet of a 4d or 5d metal HSE06's gap was about 2 eV wider than the measured one, and in 44 magnetic insulators of 3d metals it missed by 0.7 eV on average.", "Coordinates of k are in the reciprocal axes of the conventional cell.", "The remaining notes are on the crystal's structure and ground state.", "The gap in r²SCAN+U may be too narrow, but a U on Mo or W can also open a gap in a crystal that is really a metal.", "r²SCAN+U can choose the wrong magnetic order, or give one to a crystal that really has none.", "A U can give moments to a compound with one d electron that really has none, as it does the metal SrVO₃, and VO₂, whose ions really pair."], "caution": "Some of these results are doubtful; see the notes after them.", "structure": {"cell": {"a": 13.123, "b": 9.698, "c": 8.673, "beta": 99.54}, "sites": [["Ba", "4a", -0.0013, 0.0434, -0.0025], ["Mo", "4a", 0.1529, 0.3326, 0.3436], ["Mo", "4a", 0.348, 0.1506, 0.1687], ["P", "4a", 0.0087, 0.4313, 0.0031], ["P", "4a", 0.2207, 0.1146, 0.8079], ["P", "4a", 0.2842, 0.3926, 0.6966], ["O", "4a", 0.0552, 0.3327, 0.1376], ["O", "4a", 0.0812, 0.2284, 0.439], ["O", "4a", 0.0913, 0.4945, 0.9192], ["O", "4a", 0.1135, 0.0629, 0.7481], ["O", "4a", 0.2225, 0.2758, 0.7703], ["O", "4a", 0.2284, 0.4773, 0.2275], ["O", "4a", 0.2327, 0.2062, 0.2717], ["O", "4a", 0.2352, 0.1093, 0.9882], ["O", "4a", 0.2699, 0.3644, 0.5184], ["O", "4a", 0.3095, 0.0498, 0.7436], ["O", "4a", 0.3829, 0.3087, 0.1152], ["O", "4a", 0.3976, 0.394, 0.7585], ["O", "4a", 0.4402, 0.1632, 0.3872], ["O", "4a", 0.4511, 0.046, 0.0705]], "relaxed_in": "r²SCAN+U (U = 2.7 eV on Mo)", "starting_structure": "a calculated one from the Materials Project"}, "values": {"refractive_index_at_long_wavelengths": 1.97, "electronic_permittivity": 3.9, "refractive_index_at_589_nm": 2.53, "refractive_index_at_589_nm_by_polarisation": {"at 33° from c": 1.95, "along b": 2.63, "at 23° from a": 3.01}, "birefringence_at_long_wavelengths": 0.232, "birefringence_at_589_nm": 1.061, "abbe_number": null, "onset_of_direct_absorption_at_1_per_μm_eV": 2.04, "onset_above_band_gap_eV": 0.29, "onset_of_direct_absorption_at_10_per_μm_eV": 2.14, "direct_absorption_at_589_nm_per_μm": 4.3, "efficiency_of_an_ideal_solar_cell_0.5_μm_thick_by_direct_absorption_percent": 14.6}, "ground_state": {"method": "r²SCAN+U", "program": "dft", "energy_above_hull_meV_per_atom": 0, "magnetic_order": "ferromagnetic", "kind_of_order_is_decided_in_this_method": false}, "notes_on_the_results": {"notes": ["Every transition is moved up by 0.45 eV, which makes the least direct gap 2.03 eV, as in HSE06. The band gap in HSE06 is 1.75 eV, and without a phonon or the flip of a spin nothing is absorbed between the two.", "The transition across r²SCAN+U's least direct gap, at the zone-boundary point k = (1, 0, 0), is weak: its Kane energy 2|p|²/m is 0.47 eV, as a mean over polarisations. The first transition at that point whose mean Kane energy is 1 eV or more lies 2.86 eV higher.", "Some polarisation reaches 1 per μm at 2.03 eV, and at 2.29 eV all of them do, a spread of 0.27 eV. The first polarisation lies at 19° from a and the last at 32° from c, 86° apart.", "Up to 9 eV, the mean ε₂, smoothed, has peaks of 2.2 at 2.2 eV, 2.9 at 5.3 eV, 2.0 at 6.7 eV and 2.0 at 8.2 eV.", "Light of 589 nm lies above the direct gap, so the index there is the real part of a complex one, which we haven't tested and which can change fast with the wavelength. The mean index doesn't rise from 656 nm to 486, where it is 2.18 and 1.74, so it has no Abbe number.", "The mean indices, the absorption, its onsets and the efficiency are from n and k averaged over the three principal polarisations, whose permittivities are the eigenvalues of the complex tensor. The electronic permittivity is the mean of those eigenvalues in the static limit, and so needn't be the mean index squared. At 589 nm the three polarisations have indices of 1.95, 2.63 and 3.01, and coefficients 4πk/λ of 0.19, 2.4 and 10 per μm. The onsets that are given for single polarisations are for linear ones, which needn't be these. Where the polarisations differ much, a real film or powder can be far from their mean, depending on its grains' size and orientation.", "Sunlight (AM1.5G) offers 21.1 mA/cm² above the band gap of 1.75 eV, of which a film 500 nm thick on a mirror, with no reflection at its front, absorbs 11.1 by direct transitions. With only the radiative loss of a perfect absorber with that gap, a film's efficiency would be 14.6%.", "HSE06 can hold up moments and open a false gap in a compound of a 4d or 5d metal that is really a metal, as many ruthenates and molybdates are.", "The remaining notes are on the crystal's structure and ground state.", "The magnetic order is undecided, since the lowest states are too close to rank with confidence.", "The gap depends on the order: in r²SCAN+U and on the same k-points, another state, with opposed spins and no net moment, has a gap that is 0.20 eV wider."]}, "run_times": {"this_property": ["HSE06 single point with band energies (40 atoms, 18 k-points, bands at 2 k-points, spin-polarised): 2.5 min on 16 vCPUs (AMD EPYC).", "PBEsol+U single point, 2 runs (40 atoms, 9 k-points, spin-polarised): 28 to 43 s each on 4 vCPUs (AMD EPYC).", "PBEsol+U search for the lowest filling of the orbitals (40 atoms, 9 k-points, spin-polarised, light settings): 2.4 min on 4 vCPUs (AMD EPYC).", "HSE06 single point with band energies (40 atoms, 18 k-points, bands at 2 k-points, spin-polarised): 6.1 min on 32 vCPUs (AMD EPYC).", "r²SCAN+U single point with independent-particle optics, 2 runs (40 atoms, 96 k-points, spin-polarised): 4.2 min (1 k-point for the optics, 86 empty bands) and 60 min (148 empty bands) on 16 vCPUs (AMD EPYC).", "Together these used 21 vCPU-hours."]}}